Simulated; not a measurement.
{"formula": "C12H15Br3", "space_group": "P-1", "property": "Bader charges", "method": {"name": "r²SCAN+rVV10, with Bader's analysis of the density", "program": "our DFT code", "known_error": "In our tests on over 100 crystals, our DFT code's and VASP's mean charges of an element differed by 0.01 e in the median, and by about 0.3 e at most, in perchlorates, where our DFT code's match a calculation with all the electrons."}, "notes": ["Sites are numbered by element in the order of the structure's list, and are given only where an element's atoms differ by 0.05 e or more.", "A Bader charge is not an oxidation state: in a salt it's usually smaller, and in an alloy it also counts how the atoms share the space.", "Our own script averages the atoms' charges, and gives any maximum of the density on a bond between two like atoms of a non-metal or metalloid to those atoms.", "The remaining notes are on the crystal's structure and ground state.", "In a crystal of molecules, the gap in r²SCAN+rVV10 was typically 35 to 45% narrower than by G₀W₀ in our tests."], "structure": {"cell": {"a": 9.338, "b": 9.377, "c": 9.382, "alpha": 118.23, "beta": 108.58, "gamma": 101.57}, "sites": [["C", "2i", 0.0038, 0.1093, 0.362], ["C", "2i", 0.0755, 0.3045, 0.2115], ["C", "2i", 0.087, 0.8552, 0.8949], ["C", "2i", 0.1237, 0.9458, 0.8187], ["C", "2i", 0.1587, 0.8317, 0.1599], ["C", "2i", 0.2042, 0.9171, 0.0725], ["C", "2i", 0.2797, 0.0879, 0.9105], ["C", "2i", 0.3116, 0.1862, 0.8278], ["C", "2i", 0.3618, 0.0574, 0.1655], ["C", "2i", 0.4004, 0.1383, 0.0808], ["C", "2i", 0.4315, 0.7173, 0.8234], ["C", "2i", 0.4912, 0.1219, 0.3525], ["H", "2i", 0.0066, 0.9993, 0.6224], ["H", "2i", 0.0257, 0.759, 0.1], ["H", "2i", 0.0642, 0.3982, 0.1759], ["H", "2i", 0.1204, 0.3774, 0.3594], ["H", "2i", 0.1308, 0.1795, 0.3976], ["H", "2i", 0.1729, 0.2669, 0.185], ["H", "2i", 0.2127, 0.9218, 0.3083], ["H", "2i", 0.2461, 0.273, 0.844], ["H", "2i", 0.2667, 0.0948, 0.6799], ["H", "2i", 0.3372, 0.7151, 0.7176], ["H", "2i", 0.3859, 0.7119, 0.9145], ["H", "2i", 0.4082, 0.9185, 0.656], ["H", "2i", 0.4423, 0.0711, 0.418], ["H", "2i", 0.4423, 0.271, 0.8904], ["H", "2i", 0.4514, 0.7326, 0.5541], ["Br", "2i", 0.0241, 0.7128, 0.4325], ["Br", "2i", 0.2469, 0.6473, 0.1294], ["Br", "2i", 0.4399, 0.4808, 0.6884]], "relaxed_in": "r²SCAN+rVV10", "starting_structure": "a measured one from the Crystallography Open Database"}, "values": {"mean_charges_e": {"C": -0.02, "H": 0.05, "Br": -0.19}, "charges_of_unlike_sites_e": {"H1": 0.07, "H2": 0.08, "H3": 0.04, "H4": 0.04, "H5": 0.09, "H6": 0.05, "H7": 0.07, "H8": 0.05, "H9": 0.01, "H10": 0.09, "H11": 0.09, "H12": 0.04, "H13": 0.02, "H14": 0.05, "H15": 0.05}, "mean_basin_volumes_Å3": {"C": 9.3, "H": 6.1, "Br": 35.8}}, "ground_state": {"method": "r²SCAN+rVV10", "program": "our DFT code", "energy_above_hull_meV_per_atom": 81, "magnetic_order": "none"}, "run_times": {"this_property": ["Our DFT code, r²SCAN+rVV10 single point with Bader charges (60 atoms, 4×4×4 k-mesh): 19 s on 16 vCPUs (AMD EPYC)."]}}